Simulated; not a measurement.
{"formula": "NiRh2Pd", "space_group": "P4/mmm", "property": "optical response and colour of a metal", "method": {"name": "r²SCAN", "program": "dft", "known_error": "In our tests on 21 metals, its reflectance near 633 nm missed the measured one by 4 percentage points in the median, but by 19 to 28 in copper, TiN and AuAl₂, and in an earlier test by 38 in VN."}, "notes": ["The spectrum is that of independent particles, without local fields or spin–orbit coupling. The free electrons' damping isn't calculated, but taken as 0.1 eV. The transitions between bands are smeared by 0.1 eV, and their lifetimes, which would smooth peaks and dips, are left out.", "A reflectance is a flat surface's at normal incidence, and the colour is that of its mirror reflection in daylight. They and ε are means over polarisations. The film is free-standing and has that mean ε, and the sunlight is AM1.5G. The sphere is far smaller than the wavelength, and a value for a range is a mean over photon energy.", "These are the figures of the magnetic order that is given, and can change much with that order. The plasma energy and colour can be far off if the moments are false.", "The lowest plasmon is taken as the first energy at which ε₁ rises through zero with an ε₂ under 2, or under 5 if that zero is sharp. The strongest peak of energy loss can lie far higher. Over 8 eV ε₁ often grazes zero, so the plasmon can be many eV wide, and another zero could have counted. Its energy hasn't been tested against measurement.", "The remaining notes are on the crystal's structure and ground state.", "r²SCAN can give a metal moments that are too large, or that the real one lacks, and can choose the wrong order."], "caution": "The crystal's structure or ground state is in some doubt; see the notes after the results.", "structure": {"cell": {"a": 2.666, "c": 7.589}, "sites": [["Ni", "1a", 0, 0, 0], ["Rh", "2h", 0.5, 0.5, 0.233], ["Pd", "1b", 0, 0, 0.5]], "relaxed_in": "r²SCAN", "starting_structure": "a calculated one from the Alexandria database"}, "values": {"unscreened_plasma_energy_of_free_electrons_eV": 7.19, "least_unscreened_plasma_energy_over_polarisations_eV": 6.64, "polarisation_of_plasmon_and_onset": "across c", "lowest_plasmon_eV": 8.32, "interband_onset_eV": null, "reflectance_percent": {"450 nm": 71, "550 nm": 73, "633 nm": 75, "650 nm": 76}, "permittivity_at_633_nm": {"ε1": -21, "ε2": 26}, "interband_ε2": {"0.5 eV": 84, "0.75 eV": 70, "1 eV": 57, "1.25 eV": 48, "1.5 eV": 40, "2 eV": 25, "3 eV": 12, "5 eV": 4.2}, "plasmonic_quality_−ε1/ε2_at_633_nm": 0.82, "colour_CIELAB": {"L*": 89, "a*": -1, "b*": 2, "C*": 2}, "sunlight_absorbed_by_an_opaque_piece_percent": 23, "daylight_through_a_10_nm_film_percent": 15, "width_of_hyperbolic_range_eV": 0.0, "absorption_of_a_small_sphere_in_water_um2_per_um3": {"400 to 700 nm": 10, "700 to 1350 nm": 2.4}, "mean_interband_ε2_from_800_to_2500_nm": 58}, "ground_state": {"method": "r²SCAN", "program": "dft", "energy_above_hull_meV_per_atom": 75, "magnetic_order": "ferromagnetic", "kind_of_order_is_decided_in_this_method": false}, "notes_on_the_results": {"notes": ["The free electrons' plasma energy is 7.19 eV (7.4 across c and 6.6 along c). The plasmon is given for light polarised across c, where the crystal conducts best. With the transitions between bands, the lowest plasmon lies at 8.32 eV, where that polarisation's ε₁ rises through zero and ε₂, with the free electrons' part, is 1.8.", "For light polarised across c, the ε₂ of the transitions between bands is already over 1 at 0.3 eV, the lowest energy that is looked at, so no onset is given. A clear window, in which it stays under 1 just above the plasmon, is looked for only where the plasmon lies under 5 eV.", "The absorption of a small sphere of it in water has no strong, clear peak between 0.5 and 5 eV, but rises to 127 μm² per μm³ by 5 eV. The sphere's plasmon needs ε₁ near −3.5 and a small ε₂.", "The remaining notes are on the crystal's structure and ground state.", "The magnetic order is undecided, since the lowest states are too close to rank with confidence.", "The ground state leaves out spin–orbit coupling, which is strong on Rh, and can change or remove the moments, and with them the order and any gap."]}, "run_times": {"this_property": ["r²SCAN single point with independent-particle optics (4 atoms, 3,888 k-points, 77 bands, k·p interpolation between the k-points, spin-polarised): 4.3 min on 4 vCPUs (Intel Xeon)."]}}